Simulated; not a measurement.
{"title": "A matched pair for the selective deposition of Ru: Ru(EtCp)₂, with C₆H₆ as the inhibitor, on TiN(100) and on Si₃N₄", "precursor": "Ru(EtCp)₂ [bis(ethylcyclopentadienyl)ruthenium]", "inhibitor": "C₆H₆ [benzene]", "series": ["Selective deposition: Ru(EtCp)₂ [bis(ethylcyclopentadienyl)ruthenium], after each inhibitor, on two surfaces. The first is bare TiN(100), and the second is amorphous Si₃N₄ with 4.3 NH₂ and 4.3 NH per nm²"], "method": "Plane-wave PAW DFT, on periodic slabs. Learned potentials quenched any glass and proposed the poses and paths, and r²SCAN+rVV10 refined the lowest, so it gives the structures, bond lengths and charges. The other functionals' energies are single points on those structures, with hybrids only where the slab has a gap. A lower pose or path may exist, and only a few sorts of first reaction were searched.", "known_errors": "Such calculations failed our test of whether they predict a measured selectivity. A kinetic rule, which we fixed beforehand, turned their energies into a call of growth on one surface, on the other, or with no selectivity. It was right for 22 of 50 published cases (44%), where always saying “no selectivity” is right for 25. Of the 25 selective cases it got 6 and had 3 backwards, and it called 9 of the other 25 selective. Where all the functionals agreed it was right for 19 of 38. On 24 further cases it got 11, as does that same guess. This tests the slabs, the energies and that rule together, and says nothing of any one energy's accuracy. The simpler comparisons of rates that are given here weren't tested themselves, and neither they nor the methods' agreement should be read as a forecast of whether or where a film grows. Each surface is one small, ideal patch, which is taken to stay as it is. A rate is that of the most reactive site that was found, however scarce, so a face with few such sites can seem as reactive as one with many. Steps, grain boundaries, dirt, later reactions, the precursor's decomposition in the gas and the growth of nuclei are left out, so a ratio of first steps' rates isn't a film's selectivity. This method's transition states missed our check against measurements: r²SCAN+rVV10 put 18 of 19, mostly of small molecules on silicon and metals, lower against the gas than experiments do, and was off by 0.38 eV on average (76% of their mean size, or 3.7 decades in a rate at 250 °C), and rev-vdW-DF2 by 0.30 eV (59%). A second check judged r²SCAN+rVV10's mean errors by pass marks that we fixed beforehand. Its measurements are mostly of small molecules, and its desorptions mostly of weakly bound ones, near 200 K. The 55 free-energy barriers to desorption from metals were 22% off, mostly too high, which passes, but is no better than guessing one value for all (rev-vdW-DF2 was 30% off, mostly too low, and misses). Without Au and Ag r²SCAN+rVV10's error is 32%, which would miss. The 31 on bare oxides and graphite were 18% off, which passes (rev-vdW-DF2 was 29% off, and misses). The 20 prefactors of desorption were 1.5 decades off, mostly too high, which only just passes, but is no better than guessing one value for all. The 16 free-energy barriers to a first reaction on metals were 26% off, mostly too low, which misses (rev-vdW-DF2 was 26% off, mostly too low, and misses). The 14 free-energy barriers to a layer's decomposition on metals were 51% off, mostly too high, which misses, and is no better than guessing one value for all (rev-vdW-DF2 was 50% off, and misses). The worst was four times too high, in a perfect layer that left its fragments no free site, and 3 more layers gave no value. The 10 chances that a precursor reacts at a collision were 4.2 decades off, too high in 8, which misses, and is no better than guessing one value for all (rev-vdW-DF2 was 4.0 decades off, too high in 8, and misses). About half of those references are our estimates from the dose that saturates a face, whereas the calculation is for its best site. The 12 chances that H₂ or CH₄ reacts at a collision with a metal were 1.6 decades off, too high in 12, which passes (rev-vdW-DF2 was 1.0 decades off, too high in 10, and passes). The 43 full layers' densities were 27% off, which misses. On metals the outcome was right for 42 of 43 molecules that react on heating, and 18 of 27 that leave whole, which misses. Another 5 of its slowest cases hadn't ended. No rate was checked for a precursor of Mo, Ru or Hf, on a native oxide, or for any precursor on a layer. The Si₃N₄ slab isn't in its lowest form. The values here count from the slab as it was prepared, unless they say otherwise.", "definitions": "Energies are electronic ones, in eV, with no zero-point term. A binding energy, a top and a reaction energy count from the surface and the molecule apart, and are negative where they lie lower. A reaction's top is its highest saddle, or what stands in for one, and its products may lie higher still. Its barrier is that top above the whole molecule's bound state, as it's given. No barrier was searched between that state and the gas or a path's start, so the desorption barrier is taken as the binding's size. A reaction's values are those of the site where its path was followed, and its product may lie lower at another. A table of the fastest reaction's rates takes each method's own fastest at each temperature. A star marks what is bound to the surface, and ·H a molecule or ligand that has taken up a hydrogen.", "rates": {"about": "Rates are by transition-state theory, from each named method's energies on r²SCAN+rVV10's structures, with a value for each temperature. The spread is the range of the methods' logarithms. rev-vdW-DF2 and optB88-vdW are close kin, so their agreement shows little. Gases are ideal, with their translation, rigid rotation, symmetry number and spin. Calculated vibrations are r²SCAN+rVV10's harmonic ones, of the whole molecule and of the surface's light atoms that it engages. A small imaginary one counts as real, and any under 50 cm⁻¹ is raised to that. Estimated vibrations come from a rule of ours, which turns a gas's rigid motions into soft vibrations and is fitted to calculated ones, so their prefactors are only typical ones. On 919 calculated states, most of them outside that fit, it misses the free energy's thermal part by 12% on average (about 13-fold in a rate at 280 °C), and by far more with bulky ligands, so it's shifted to match a like calculated state where there is one. Every site is taken to cover 0.2 nm², to match the calculated one, to ignore its neighbours and to trap each molecule that strikes it while it's empty. Desorption follows from that by detailed balance. “At once” marks a constant over kT/h, about 10¹³ s⁻¹, where this theory fails and no spread is given. A reaction's rate is how fast an unreacted site is converted for good, if that were its only reaction. A product can fall back until its by-product leaves, or until a further step uses it up, which is assumed to take a second. Only the time that a site spends unreacted is counted, so a rate can exceed that step's. An H atom that splits off an arriving molecule on a metal is assumed not to return. The rate includes the wait for a molecule, so it can't exceed the collisions, and methods that all reach that limit may still differ on the barrier. Tunnelling, other conformers and a weakly bound molecule's free gliding are left out, so the spread isn't the whole error. These are single steps on an ideal face, and not rates of growth.", "celsius": [150, 250, 350], "pressures_Pa": {"precursor": 10, "inhibitor": 100}}, "surfaces": {"TiN(100)": {"is": "bare TiN(100)", "work_function_eV": {"r²SCAN+rVV10": 2.79}}, "Si₃N₄": {"is": "amorphous Si₃N₄ with 4.3 NH₂ and 4.3 NH per nm²", "note": "This is one patch of 1.2 nm² of one glass, whose sites differ from each other and from other patches'. Its top has tetrahedra that share an edge, which may be unusually reactive.", "slab's_band_edges_from_the_vacuum_eV": {"r²SCAN+rVV10": {"highest_filled": -4.53, "lowest_empty": -0.76}, "HSE06-D3(BJ)": {"highest_filled": -5.15, "lowest_empty": -0.75}}}}, "precursor_on_the_clean_surfaces": {"TiN(100)": {"cell": "1.16 nm², 104 atoms before the gas, 3×3 k-points and 510 eV", "doubts": ["Some of these results are doubtful; see the notes after them."], "whole_molecule": {"held_by": "no bond or hydrogen bond, going by distances", "shortest_distances_Å": {"its C to the face's Ti": 2.78}, "bader_charge_of_the_bound_molecule_e": -0.08, "binding_energy_eV": {"r²SCAN+rVV10": -1.09, "rev-vdW-DF2": -0.86, "optB88-vdW": -1.1, "spread": "0.24 eV (22%)"}, "vibrations": "calculated", "desorption": {"log10_prefactor_per_second_at_250_C": 17.9, "log10_rate_constant_per_second": {"r²SCAN+rVV10": [5.9, 8.2, 9.8], "rev-vdW-DF2": [8.6, 10.4, 11.6], "optB88-vdW": [5.8, 8.2, 9.7], "spread": [2.8, 2.2, 1.9]}}}, "fastest_reaction_by_r²SCAN+rVV10_at_250_C": {"equation": "Ru(EtCp)₂ → C₁₄H₁₇Ru* + H*, by C–H scission, on the face's metal atoms", "doubts": ["Some of these results are doubtful; see the notes after them."], "sort": "scission of one of its C–H bonds on the face's metal atoms", "lengths_at_its_top_Å": {"C–H, parting": 2.07}, "bader_charge_of_the_gas's_atoms_at_its_end_e": -1.14, "barrier_eV": {"r²SCAN+rVV10": 1.41, "rev-vdW-DF2": 1.35, "optB88-vdW": 1.31, "spread": "0.10 eV (7%)"}, "top_eV": {"r²SCAN+rVV10": 0.33, "rev-vdW-DF2": 0.49, "optB88-vdW": 0.21, "spread": "0.28 eV (85%)"}, "reaction_energy_eV": {"r²SCAN+rVV10": -0.68, "rev-vdW-DF2": -0.2, "optB88-vdW": -0.58, "spread": "0.48 eV (71%)"}, "vibrations": "calculated", "log10_prefactor_per_second_at_250_C": 13.2, "notes_on_the_results": {"doubts": ["By r²SCAN+rVV10 at 250 °C its H could return within a second, so its rate holds only if that H is carried off.", "On its path the molecule comes near its periodic image, so the values include that contact.", "Its reaction energy is that of a lower form of the product, to which no way was calculated."]}}, "log10_rate_of_the_fastest_reaction_per_site_per_second": {"r²SCAN+rVV10": [-3.4, -2.9, -2.6], "rev-vdW-DF2": [-5.3, -4.5, -3.9], "optB88-vdW": [-2.0, -1.8, -1.6], "spread": [3.3, 2.7, 2.3]}, "other_reactions": [{"equation": "Ru(EtCp)₂ → C₁₄H₁₇Ru* + H*, by C–H scission, with the H going to the face's N", "doubts": ["Some of these results are doubtful; see the notes after them."], "r²SCAN+rVV10": {"top_eV": -0.11, "reaction_energy_eV": -0.38}, "notes_on_the_results": {"doubts": ["At 250 °C its product mostly falls back.", "On its path the molecule comes near its periodic image, so the values include that contact."]}}, {"equation": "Ru(EtCp)₂ → Ru(EtCp)* + EtCp*", "r²SCAN+rVV10": {"top_eV": 1.11, "reaction_energy_eV": -1.98}}], "notes_on_the_results": {"doubts": ["The program warned of the electronic state or energy of the bound molecule (density in vacuum)."]}}, "Si₃N₄": {"cell": "1.16 nm², 105 atoms before the gas, 1×1 k-points and 510 eV", "doubts": ["Some of these results are doubtful; see the notes after them."], "whole_molecule": {"held_by": "no bond or hydrogen bond, going by distances", "shortest_distances_Å": {"its H to the face's Si": 2.65}, "bader_charge_of_the_bound_molecule_e": -0.01, "binding_energy_eV": {"r²SCAN+rVV10": -0.91, "rev-vdW-DF2": -0.8, "optB88-vdW": -1.08, "HSE06-D3(BJ)": -1.05, "ωB97M-V": -1.04, "spread": "0.28 eV (31%)"}, "vibrations": "calculated", "desorption": {"log10_prefactor_per_second_at_250_C": 17.6, "log10_rate_constant_per_second": {"r²SCAN+rVV10": [8.0, 9.8, 11.0], "rev-vdW-DF2": [9.3, 10.9, 12.0], "optB88-vdW": [6.0, 8.2, 9.7], "HSE06-D3(BJ)": [6.3, 8.5, 9.9], "ωB97M-V": [6.5, 8.6, 10.0], "spread": [3.3, 2.7, 2.3]}}}, "fastest_reaction_by_r²SCAN+rVV10_at_250_C": {"equation": "N–H* + Ru(EtCp)₂ → N–Ru(EtCp)* + EtCpH", "doubts": ["Some of these results are doubtful; see the notes after them."], "sort": "exchange of its EtCp with the face's N–H", "lengths_at_its_top_Å": {"N–H, parting": 1.43, "H–C, forming": 1.29, "Ru–N, forming": 2.11}, "barrier_eV": {"r²SCAN+rVV10": 2.53, "rev-vdW-DF2": 2.42, "optB88-vdW": 2.37, "HSE06-D3(BJ)": 2.73, "ωB97M-V": 3.03, "spread": "0.66 eV (26%)"}, "top_eV": {"r²SCAN+rVV10": 1.61, "rev-vdW-DF2": 1.62, "optB88-vdW": 1.29, "HSE06-D3(BJ)": 1.68, "ωB97M-V": 1.99, "spread": "0.70 eV (43%)"}, "reaction_energy_with_the_by_product_in_the_gas_eV": {"r²SCAN+rVV10": 1.74, "rev-vdW-DF2": 1.67, "optB88-vdW": 1.47, "HSE06-D3(BJ)": 1.69, "ωB97M-V": 1.82, "spread": "0.35 eV (20%)"}, "desorption_barrier_of_the_by_product_eV": {"r²SCAN+rVV10": 0.66, "rev-vdW-DF2": 0.56, "optB88-vdW": 0.74, "HSE06-D3(BJ)": 0.54, "ωB97M-V": 0.48, "spread": "0.26 eV (39%)"}, "vibrations": "calculated", "log10_prefactor_per_second_at_250_C": 12.3, "notes_on_the_results": {"doubts": ["A stretch of its way has no located saddle, and a higher one may lie there.", "A path with a saddle 0.18 eV lower was passed over, for its poorer product or its other stages."]}}, "log10_rate_of_the_fastest_reaction_per_site_per_second": {"r²SCAN+rVV10": [-20.0, -16.4, -14.0], "rev-vdW-DF2": [-20.1, -16.5, -14.1], "optB88-vdW": [-16.2, -13.4, -11.4], "HSE06-D3(BJ)": [-20.8, -17.1, -14.5], "ωB97M-V": [-24.4, -20.1, -17.0], "spread": [8.2, 6.7, 5.6]}, "notes_on_the_results": {"doubts": ["The bound molecule comes within 2.7 Å of its periodic image, so its energy includes that contact."]}}}, "inhibitor_on_the_clean_surfaces": {"TiN(100)": {"cell": "1.16 nm², 104 atoms before the gas, 3×3 k-points and 510 eV", "whole_molecule": {"held_by": "no bond or hydrogen bond, going by distances", "shortest_distances_Å": {"its C to the face's Ti": 3.13}, "bader_charge_of_the_bound_molecule_e": -0.06, "binding_energy_eV": {"r²SCAN+rVV10": -0.78, "rev-vdW-DF2": -0.64, "optB88-vdW": -0.77, "spread": "0.14 eV (18%)"}, "vibrations": "calculated", "desorption": {"log10_prefactor_per_second_at_250_C": 15.3, "log10_rate_constant_per_second": {"r²SCAN+rVV10": [7.1, 8.7, 9.7], "rev-vdW-DF2": [8.8, 10.1, 10.9], "optB88-vdW": [7.2, 8.8, 9.8], "spread": [1.7, 1.4, 1.2]}}}, "fastest_reaction_by_r²SCAN+rVV10_at_250_C": {"equation": "C₆H₆ → C₆H₅* + H*, by C–H scission, on the face's metal atoms", "doubts": ["Some of these results are doubtful; see the notes after them."], "sort": "scission of one of its C–H bonds on the face's metal atoms", "lengths_at_its_top_Å": {"C–H, parting": 1.7}, "bader_charge_of_the_gas's_atoms_at_its_end_e": -1.08, "barrier_eV": {"r²SCAN+rVV10": 1.88, "rev-vdW-DF2": 1.91, "optB88-vdW": 1.93, "spread": "0.05 eV (3%)"}, "top_eV": {"r²SCAN+rVV10": 1.09, "rev-vdW-DF2": 1.27, "optB88-vdW": 1.15, "spread": "0.18 eV (17%)"}, "reaction_energy_eV": {"r²SCAN+rVV10": 0.32, "rev-vdW-DF2": 0.65, "optB88-vdW": 0.44, "spread": "0.33 eV (103%)"}, "vibrations": "calculated", "log10_prefactor_per_second_at_250_C": 13.0, "notes_on_the_results": {"doubts": ["By r²SCAN+rVV10 at 250 °C its H could return within a second, so its rate holds only if that H is carried off."]}}, "log10_rate_of_the_fastest_reaction_per_site_per_second": {"r²SCAN+rVV10": [-6.7, -5.1], "rev-vdW-DF2": [-11.1, -8.4, -6.6], "optB88-vdW": [-9.6, -7.2, -5.6]}, "other_reactions": [{"equation": "C₆H₆ → C₆H₅* + H*, by C–H scission, with the H going to the face's N", "r²SCAN+rVV10": {"top_eV": 0.79, "reaction_energy_eV": 0.59}, "notes_on_the_results": {"doubts": ["At 250 °C its product mostly falls back."]}}]}, "Si₃N₄": {"cell": "1.16 nm², 105 atoms before the gas, 1×1 k-points and 510 eV", "whole_molecule": {"held_by": "no bond or hydrogen bond, going by distances", "shortest_distances_Å": {"its C to the face's H": 2.6}, "bader_charge_of_the_bound_molecule_e": -0.01, "binding_energy_eV": {"r²SCAN+rVV10": -0.53, "rev-vdW-DF2": -0.46, "optB88-vdW": -0.6, "HSE06-D3(BJ)": -0.63, "ωB97M-V": -0.59, "spread": "0.17 eV (32%)"}, "vibrations": "calculated", "desorption": {"log10_prefactor_per_second_at_250_C": 15.0, "log10_rate_constant_per_second": {"r²SCAN+rVV10": [10.0, 10.9, 11.6], "rev-vdW-DF2": [10.8, 11.6, 12.2], "optB88-vdW": [9.1, 10.2, 11.0], "HSE06-D3(BJ)": [8.8, 10.0, 10.8], "ωB97M-V": [9.2, 10.3, 11.1], "spread": [2.0, 1.6, 1.4]}}}, "reactions": "None was found, of the sorts that are searched."}}, "inhibitor_layers": {"TiN(100)": {"no_layer": "No layer was built, since by r²SCAN+rVV10 the whole molecule leaves within a second even at 100 °C, and no reaction that was found would leave a lasting product within an hour at 1 kPa and up to 400 °C."}, "Si₃N₄": {"no_layer": "No layer was built, since by r²SCAN+rVV10 the whole molecule leaves within a second even at 100 °C, and no reaction that was found would leave a lasting product within an hour at 1 kPa and up to 400 °C."}}, "comparison": {"about": "These are calculated steps on ideal slabs, and no forecast of whether or where a film grows, even where the methods agree. A rule that we built on such steps called 22 of 50 published cases of selective deposition rightly (44%), where always saying “no selectivity” gets 25. What follows comes from the same states as the rates above. The precursor's uptake is how often an empty site gains it for at least a second. Where the bound molecule stays that long, every collision is assumed to count, less any that a calculated saddle before that state turns back. Otherwise it's the collisions times the chance of its likeliest reaction that leaves its central atom there. It has a range where a product can fall back or carry that atom off, or where the whole molecule, if it ignored its neighbours, would fill most sites but leaves within a second, as the further step that uses that state up takes a second or no time. Where r²SCAN+rVV10 has a by-product leave within that second, its calculated exit is the further step, and gives no range. By our own criterion the inhibitor stays where a lone molecule takes the layer's form within 100 s at 100 Pa, and then can't return to the gas within a second. A form that loses an H to a metal, or an acidic one to a bare metallic nitride's N or a metal's adsorbed O (whose hop to the metal is assumed), stays instead unless it's over 0.2 eV uphill in free energy, with that H adsorbed or gone as H₂ at 0.1 Pa, and always where we lack the H's energy. The layer is then taken to be complete, unless heat removes one of its molecules, or takes one over the top of a scission on a metal (other than a β hydrogen's), within a second, which may only thin it, and the precursor then has no rate. Nor has it where a form that wouldn't last crosses such a top, or loses one of two fragments other than H, sooner than it returns to the gas. Otherwise, where no form stays the surface is taken to be clean, though a few molecules may still break there, and where only another form does, whose layer wasn't calculated, the precursor has no rate. A layer is full by our own cut-off on what a further molecule gains, and a missing molecule's site is as it was before the inhibitor came. Further bonds, cross-links and reactions of a molecule's leftover ligands are left out, and only a few sorts of loss were searched. A form that has given off a by-product is assumed not to return, though on a hydroxylated oxide it might, by taking a neighbouring OH's proton.", "the_inhibitor's_fate": {"TiN(100)": {"r²SCAN+rVV10": ["doesn't stay", "doesn't stay", "doesn't stay"], "rev-vdW-DF2": ["doesn't stay", "doesn't stay", "doesn't stay"], "optB88-vdW": ["doesn't stay", "doesn't stay", "doesn't stay"]}, "Si₃N₄": {"r²SCAN+rVV10": ["doesn't stay", "doesn't stay", "doesn't stay"], "rev-vdW-DF2": ["doesn't stay", "doesn't stay", "doesn't stay"], "optB88-vdW": ["doesn't stay", "doesn't stay", "doesn't stay"], "HSE06-D3(BJ)": ["doesn't stay", "doesn't stay", "doesn't stay"], "ωB97M-V": ["doesn't stay", "doesn't stay", "doesn't stay"]}}, "log10_of_the_precursor's_uptake_on_TiN(100)_over_that_on_Si₃N₄": {"without the inhibitor": {"r²SCAN+rVV10": ["16.6 to 21.8", "13.5 to 17.7", "11.4 to 15.0"], "rev-vdW-DF2": ["14.8 to 18.7", "12.1 to 15.2", "10.2 to 12.9"], "optB88-vdW": ["14.2 to 17.1", "11.6 to 13.9", "9.8 to 11.8"], "spread": [4.7, 3.8, 3.2]}}, "at_250_C": {"the inhibitor": "By r²SCAN+rVV10, on TiN(100) the inhibitor doesn't stay, and on Si₃N₄ it doesn't stay.", "without the inhibitor": "By r²SCAN+rVV10, on TiN(100) the precursor is taken up by reacting (Ru(EtCp)₂ → C₁₄H₁₇Ru* + H*, by C–H scission, on the face's metal atoms), at about 10^-3 s⁻¹, or at about 10^1 s⁻¹ if the product of another path (Ru(EtCp)₂ → C₁₄H₁₇Ru* + H*, by C–H scission, with the H going to the face's N), which can fall back, is used up at once. On TiN(100) that holds only if the H that it loses doesn't return. On Si₃N₄ the precursor is taken up by reacting (N–H* + Ru(EtCp)₂ → N–Ru(EtCp)* + EtCpH), at under 10^-10 s⁻¹. On Si₃N₄ part of that reaction's way has no calculated top, so the rate may be too high. On Si₃N₄ that reaction may have an easier way than the one that is given, so the rate may be too low. Its calculated uptake is at least tenfold faster on TiN(100) by all 3 methods."}}, "run_times": {"about": "Measured hours of all the calculations that this pair draws on, most of which other records share. A card is a GPU.", "programs": ["dft", "dft", "PET-MAD-S 1.6.0", "simple-dftd3 1.7"], "r²SCAN+rVV10": {"core_hours": 795.97, "card_hours": 0.33}, "rev-vdW-DF2": {"core_hours": 55.34}, "optB88-vdW": {"core_hours": 53.36}, "HSE06-D3(BJ)": {"core_hours": 0.19, "card_hours": 0.04}, "ωB97M-V": {"core_hours": 0.49, "card_hours": 0.07}, "searches, and other runs": {"core_hours": 226.09, "card_hours": 0.08}}}